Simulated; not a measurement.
{"formula": "K2SrTa2O7", "space_group": "I4/mmm", "property": "electric field gradients and quadrupole couplings", "method": {"name": "r²SCAN", "program": "dft", "known_error": "In our tests on 74 crystals, 83 quadrupole couplings of various elements lay typically 10% from the measured ones, and within 25% four times in five, though small ones can be far off."}, "notes": ["The gradients are for atoms at rest. Vzz is the tensor's principal value of largest size. A coupling is the size of eQVzz/h, for the isotope's tabulated quadrupole moment Q (Stone, IAEA, INDC(NDS)-0833, 2021). A site's number counts its element's sites in the structure's order.", "Spin–orbit coupling is left out, which can move the gradients at and beside Ta. In our tests it moved some heavy elements' by next to nothing, and Bi's in Bi₂Se₃ by over half.", "The remaining notes are on the crystal's structure and ground state.", "The gap in r²SCAN is typically 20 to 30% too narrow, by our tests."], "caution": "Some of these results are doubtful; see the notes after them.", "values": {"sites": {"K": {"Vzz_1e21_V_per_m2": 0.141, "asymmetry": 0.0, "Vzz_axis": "along c (towards a neighbouring O)", "isotope": "39K", "quadrupole_coupling_size_MHz": 0.206, "highest_NQR_line_MHz": 0.103}, "Sr": {"Vzz_1e21_V_per_m2": 1.06, "asymmetry": 0.0, "isotope": "87Sr", "quadrupole_coupling_size_MHz": 7.85, "highest_NQR_line_MHz": 1.31}, "Ta": {"Vzz_1e21_V_per_m2": -19.0, "asymmetry": 0.0, "isotope": "181Ta", "quadrupole_coupling_size_MHz": 1458, "highest_NQR_line_MHz": 312}, "O1": {"Vzz_1e21_V_per_m2": 1.47, "asymmetry": 0.0, "isotope": "17O", "quadrupole_coupling_size_MHz": 0.912, "highest_NQR_line_MHz": 0.274}, "O2": {"Vzz_1e21_V_per_m2": -2.88, "asymmetry": 0.0, "isotope": "17O", "quadrupole_coupling_size_MHz": 1.78, "highest_NQR_line_MHz": 0.534}, "O3": {"Vzz_1e21_V_per_m2": -2.59, "asymmetry": 0.9, "isotope": "17O", "quadrupole_coupling_size_MHz": 1.61, "highest_NQR_line_MHz": 0.432}}}, "structure": {"cell": {"a": 3.979, "c": 21.774}, "sites": [["K", "4e", 0, 0, 0.1932], ["Sr", "2a", 0, 0, 0], ["Ta", "4e", 0, 0, 0.4033], ["O", "2b", 0, 0, 0.5], ["O", "4e", 0, 0, 0.3183], ["O", "8g", 0, 0.5, 0.0877]], "relaxed_in": "r²SCAN", "starting_structure": "a measured one from the Crystallography Open Database"}, "ground_state": {"method": "r²SCAN", "program": "dft", "energy_above_hull_meV_per_atom": 0, "magnetic_order": "none"}, "notes_on_the_results": {"notes": ["Where the asymmetry is near 1, Vzz's sign and axis say little."]}, "run_times": {"this_property": ["r²SCAN single point with electric field gradients (12 atoms, 256 k-points): 10 s on 4 vCPUs (AMD EPYC)."]}}